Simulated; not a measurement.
{"formula": "FeCO3", "space_group": "R-3c", "property": "the elastic constants, and the bulk, shear and Young's moduli, in a hybrid", "method": {"name": "small strains in a hybrid, starting from the crystal as relaxed in PBE0", "program": "dft", "run_in": "PBE0", "as_run": ["The DFT code strained the relaxed crystal in PBE0. Its stresses aren't corrected for its coarse k-mesh, since we make no such correction for a magnetic insulator."], "by_quantity": ["bulk modulus: PBE0, Hill's mean"], "in_general": "The crystal is strained slightly along each independent direction, in the hybrid that relaxed it and its own magnetic order. Each cell's atoms are relaxed on a coarse k-mesh, and r²SCAN's change of stress on a fine one corrects for that, except in a magnetic or correlated insulator, or where a strain nearly closes r²SCAN's gap. The moduli are Hill's means at 0 K. The DFT code relaxes the crystal and each strained cell's atoms, and gives the stresses. Our own scripts combine them and fit the constants."}, "notes": ["The DFT code strained the relaxed crystal in PBE0. Its stresses aren't corrected for its coarse k-mesh, since we make no such correction for a magnetic insulator."], "values": {"bulk_modulus_in_GPa": 119, "shear_modulus_in_GPa": 44, "Young's_modulus_in_GPa": 117}, "structure": {"cell": {"a": 4.69, "c": 15.447}, "sites": [["Fe", "6b", 0, 0, 0], ["C", "6a", 0, 0, 0.25], ["O", "18e", 0.2728, 0, 0.25]], "relaxed_in": "PBE0", "starting_structure": "a measured one from the Crystallography Open Database"}, "notes_on_the_results": {"notes": ["Elastic constants in GPa (atoms relaxed under strains of about 1%, x along a and y in the plane of a and b, averaged over magnetic domains): C₁₁ = 217, C₁₂ = 117, C₁₃ = 75.7, C₃₃ = 141, C₄₄ = 36.4, C₁₄ = 6.4.", "A polycrystal, by Hill's mean: bulk modulus 119 GPa, shear modulus 43.8 GPa, Young's modulus 117 GPa, Poisson's ratio 0.34."]}, "run_times": {"this_calculation": ["PBE0 relaxation in a fixed cell for the elastic constants, 9 runs (20 atoms, 24 k-points, spin-polarised): from 5.1 min (3 steps) to 35 min (6 steps) on 16 vCPUs, summing to 3.1 h.", "PBE0 relaxation in a fixed cell for the elastic constants, with its SCF unconverged, 2 runs (20 atoms, 24 k-points, spin-polarised): 25 to 29 s each on 16 vCPUs (AMD EPYC).", "Together these used 49 vCPU-hours."]}}